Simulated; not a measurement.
{"formula": "NiSn2", "space_group": "Fm-3m", "property": "orbital make-up of the electronic states", "method": {"name": "r²SCAN, with Löwdin's projections of the states", "program": "our DFT code", "known_error": "In our tests on 61 crystals, our DFT code and VASP agreed within 0.05 eV on a centre and 1 point on a share nine times in ten, but another choice of orbitals often changes a share by 10 to 60% of itself, and typically moves a centre by 0.1 eV, or by 0.3 for an early metal's d and 0.7 for a metal's p."}, "notes": ["Our DFT code projects the states on free atoms' orbitals, made orthogonal by Löwdin's method, and our own script averages over energy, so counts and shares are approximate.", "A shell's centre is the mean energy of the middle 80% of its filled states, over all its element's atoms, and its marks are the means around their 10% and 90% points. Its count includes its share of the bonds, so a formally empty shell has one too.", "Energies are from the Fermi level, and states are counted down to −12 eV, or −17 for Sn 5s and Sn 5p. A shell may have gaps between its marks, so its centre is a mean and needn't be a level. Weight in a distant band can pull a mark far out, and the centre too.", "Densities of states are of both spins, and are converged to about 5%, except beside narrow peaks and in dips. Those at the Fermi level are averaged over about 0.1 eV, so beside a steep edge they take in its tail.", "The rest of the states lies in shells that aren't named, such as most elements' outer s, or in no orbital, as between the atoms. Most metals' empty p shells aren't projected on, so their neighbours' counts and shares take in part of that weight.", "These states are calculated without spin–orbit coupling, which would split Sn 5p.", "The remaining notes are on the crystal's structure and ground state.", "r²SCAN puts grey tin, the reference for Sn, about 0.1 eV per atom too far below white tin, the metal (against the real difference in Mehl et al., arXiv:2010.07168). So a metal's formation energy can be about 0.1 eV too high for each Sn atom, as our fit to measured intermetallics also finds, with a wide scatter. That changes its energy above the hull only where elemental Sn is a competing phase."], "caution": "The crystal's structure or ground state is in some doubt; see the notes after the results.", "values": {"filled_shells": {"Ni 3d": {"electrons_per_atom": 8.9, "centre_eV": -2.24, "lower_mark_eV": -3.5, "upper_mark_eV": -1.3}, "Sn 5s": {"electrons_per_atom": 1.5, "centre_eV": -7.77, "lower_mark_eV": -10.7, "upper_mark_eV": -2.6}, "Sn 5p": {"electrons_per_atom": 2.6, "centre_eV": -3.97, "lower_mark_eV": -8.6, "upper_mark_eV": -1.0}}, "states_at_the_fermi_level_per_eV_per_atom": 0.37, "mean_states_per_eV_per_atom_in_ranges_from_the_fermi_level": {"−1.5 to 0 eV": 0.51, "−0.3 to 0 eV": 0.37, "0 to 0.3 eV": 0.37, "0 to 1.5 eV": 0.42}, "shares_at_the_fermi_level_percent": {"Ni 3d": 38, "Sn 5p": 38, "Sn 5s": 19, "the rest": 6}, "states_at_the_fermi_level_per_eV_per_atom_of_its_element": {"Ni 3d": 0.42, "Sn 5s": 0.1, "Sn 5p": 0.21}}, "structure": {"cell": {"a": 6.222}, "sites": [["Ni", "4a", 0, 0, 0], ["Sn", "8c", 0.25, 0.25, 0.25]], "relaxed_in": "r²SCAN", "starting_structure": "a calculated one from the Alexandria database"}, "ground_state": {"method": "r²SCAN", "program": "our DFT code", "energy_above_hull_meV_per_atom": 11, "magnetic_order": "none"}, "notes_on_the_results": {"notes": ["Within 1.5 eV of the Fermi level the density of states, per eV and atom and averaged over about 0.1 eV, is highest (1.03) at the lower end of that range. Within 1.5 eV of the Fermi level it is lowest (0.25) at the upper end of that range.", "The remaining notes are on the crystal's structure and ground state.", "Learned potentials relaxed some other structures of this formula and put them higher, and DFT didn't calculate them, so one may still be lower."]}, "run_times": {"this_property": ["Our DFT code, r²SCAN single point with density of states (3 atoms, 10×10×10 k-mesh, 18×18×18 k-mesh for the density of states): 7 s on 4 vCPUs (AMD EPYC)."]}}